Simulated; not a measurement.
{"subject": "A step of wet etching: the Zr–N bond of ZrF₃–NH₂, attacked in water by HCl, with 3 further water molecules", "context": "The cluster is a free molecule that stands for one site of the oxidised surface of a nitride of Zr, with no lattice to hold it. A metal starts with at most four neighbours here, fewer than it has in many solids, and so may react far more easily than its film. Its levels include its uptake of water, which is taken to be fast, so they aren't like for like with a nonmetal's. It can take up only the case's own few waters, which it shares with any second metal, so it may still have too few. The etchant is met in hydrochloric acid and the SC-2 clean. Clusters and etchants are crossed systematically, so this needn't be a workable etch, and one step's rate isn't a film's etch rate.", "cluster_smiles": "[F][Zr:1]([F])([F])[NH2:2]", "etchant_smiles": "[ClH:3]", "numbered_atoms": "1 is the centre, 2 leaves it, and 3 or an atom like it attacks. Protons on N, O, S and halogens are free to move, so the names are of the starting forms.", "total_charge": 0, "method": {"search": "A learned potential (OrbMol-v2), with a correction for the solvent that we fitted to DFT, searched at random for the complexes, intermediates and saddles, with protons passing directly or by way of the other molecules. It kept only paths on which the named etchant breaks the named bond, though a water may bind the centre too, and which leave the cluster's other bonds whole. So an attack by another of the molecules, on another bond or on a capping group may be faster. Most of that search ran on a quicker network that we taught to copy the potential, which then refined the lowest. A second search tried more of the waters on each metal, and other ways of sharing them and their protons, at the minima and saddles of the likelier paths, and a third did so again at those that then seemed to decide the barrier. DFT converged those that seemed clearly lower, and ωB97M-V chose among them. B3LYP-D4 binds each of a metal's ligands about 10 kJ/mol more weakly than ωB97M-V. That, and its liking for H₃O⁺, were then allowed for in choosing those forms, the paths and the side wells. All structures are closed shells, so no path by way of radicals, or of the solid's own electrons and holes, was searched.", "structures_and_vibrations": "B3LYP-D4 in PySCF, in a C-PCM continuum of water with SMD's radii (but at least 2 Å for metals), then converged the lowest candidates, followed each saddle downhill to both its ends by relaxations in short steps, and gave the vibrations, by differences of its forces. Its basis is def2-SVP on H to F, and def2-TZVP on heavier atoms without the main groups' f functions, with diffuse functions on N, chalcogens and halogens. Every structure, vibration and energy here is from DFT or beyond. ", "energies": "Final energies are single points by PySCF, in the def2-TZVPD basis with density fitting, in SMD's continuum of water at 25 °C, with SMD18's radii for Br and I and at least 2 Å for each metal. Elements past Kr have def2's scalar-relativistic core potentials, and there is no other relativity, no spin–orbit coupling and no counterpoise correction. The second continuum is C-PCM, with 1.2 times the van der Waals radii (1.32 Å for H, and at least 2.4 Å for metals) and no surface tensions. The values in a vacuum are on the same structures. There most ions with two or more negative charges don't bind their last electrons, which only the basis holds in. CCSD(T) is a composite estimate of its basis limit in a vacuum, with ωB97M-V's solvation energy added: Hartree–Fock in quadruple zeta, MP2's correlation extrapolated from triple and quadruple zeta (both by PySCF), and Psi4's DLPNO-CCSD(T) less its local MP2 in triple zeta, with its normal cut-offs, but for a tight one on pairs and looser ones on triples. The bases are jun-cc-pV(n+d)Z for H, B to F and Al to Cl, cc-pwCVnZ for the d block, and aug-cc-pwCVnZ less its highest diffuse shell for the heavier p block, with core potentials from Cu on. The d block's outer cores and the heavier p block's d shells are correlated, and other cores are frozen. On 14 small reactions of ours, the local approximation was 0.014 eV (0.6% of their mean size) from canonical CCSD(T) on average, and at most 0.04 eV (3%), and bound every complex a little too weakly.", "charges_and_bond_orders": "Charges, Wiberg's bond orders (both in intrinsic atomic orbitals) and frontier levels are ωB97M-V's in SMD. Atoms are numbered by their lines in that point's own structure, and angles are in degrees.", "free_energies": "A free energy adds to each method's energy the zero-point and thermal terms of a rigid rotor and harmonic oscillator, with Grimme's free-rotor entropy for soft modes, at 1 mol/L. Each state is the lowest arrangement that was found for it, with no symmetry number or entropy of conformers, so values are for one bond. Changes of conformer and of hydrogen bonds, the moves of protons away from an intermediate's centre or within the reactants' and products' complexes, and a metal's uptake of water are all taken to be fast.", "barriers_and_rates": "The barrier is the largest rise in free energy along the path, from the separate reactants, their complex, or any intermediate that is reached before that rise's top. B3LYP-D4, with estimated thermal terms, judges which minima off the path are so reached. But where such a minimum seemed deep enough to raise the barrier, and its way in lay within about 30 kJ/mol of that top, ωB97M-V at 25 °C settles it for all methods. Every method's barrier is along the path that is lowest by ωB97M-V, which needn't be its own lowest. Rates are Eyring's, with no tunnelling or recrossing. The continuum is that of pure water at 25 °C at every temperature, which is a rough stand-in for a hot or concentrated bath, and its own entropy is counted in the energy. Bringing molecules together costs a gas's entropy here, so a barrier from the separate reactants probably grows too fast with temperature, by roughly 15 kJ/mol in 100 K, and these rates give no reliable activation energy."}, "known_errors": "These calculations missed their check against measurements, in every method. On 31 measured rates of molecules in water, ωB97M-V's barriers are 13 kJ/mol (17%) off on average, which is over a hundredfold in rate. It orders 49 of 53 clearly different pairs of molecules' rates rightly, but its differences are about as far off as the measured ones are large. Against 19 etch rates of Si, Ge and their compounds, each taken as one site's barrier, it's 27 kJ/mol (30%) off, and orders only 16 of 21 clear pairs rightly, so it doesn't predict selectivities. Its 22 activation energies are 30 kJ/mol (51%) too low on average. No molecule tested an oxidation, fluoride's attack on Si, or any bond of Si or Ge but Si–O, and nothing tested HfO₂, ZrO₂, a low-k film or any III–V compound but AlN. For metals, ωB97M-V's barriers are 15 kJ/mol (29%) too low on average for eight exchanges on dissolved Al and Ga. Against nine etch rates of metals' oxides they are 44 (54%) too low, and order only 8 of 14 clear pairs rightly. In our own tests, three new searches in place of the one, with an earlier and less thorough way of following them up, moved 102 barriers by 4 kJ/mol (6%) on average, 13 of them by over 10, and by at most 26. Converging and vibrating the structures again in a triple-zeta basis on every atom moved 21 smaller cases' barriers by 1.2 kJ/mol (1.4%) on average, and by at most 4. The forces leave out the grid's response. Adding it, on a finer grid, moved 34 structures' free energies by 0.3 kJ/mol on average (0.4% of a typical barrier), and by at most 3.", "separate_reactants": {"about": "The zero of every level is the cluster alone at 1 mol/L, and the etchant together with its waters at 1 mol/L, each in the continuum. That leaves out the coming together of Cl⁻ and H₃O⁺ from a dilute bath, whose free energy is +22 kJ/mol by ωB97M-V at 1 mol/L, from three waters round each. Its metal has taken up no more water there, so the other levels include any that it then binds.", "cluster": {"centre": "Zr2", "centre's_charge": 2.0, "centre's_neighbours": [{"atoms": "Zr2–N1", "group": "NH₂, which leaves", "length_ang": 2.019, "bond_order": 1.03, "charge": -0.97, "hydrogen_bonds_accepted": 0}, {"atoms": "Zr2–F3", "group": "F", "length_ang": 1.951, "bond_order": 0.75, "charge": -0.55, "hydrogen_bonds_accepted": 0, "angle_from_the_leaving_atom": 108}, {"atoms": "Zr2–F4", "group": "F", "length_ang": 1.948, "bond_order": 0.76, "charge": -0.55, "hydrogen_bonds_accepted": 0, "angle_from_the_leaving_atom": 109}, {"atoms": "Zr2–F5", "group": "F", "length_ang": 1.958, "bond_order": 0.73, "charge": -0.56, "hydrogen_bonds_accepted": 0, "angle_from_the_leaving_atom": 107}], "highest_filled_eV": -9.881, "lowest_empty_eV": 0.636}, "etchant_with_its_waters": {"molecules": "Cl⁻ + H₃O⁺ + 2 H₂O", "highest_filled_eV": -9.665}}, "mechanism": "binding first: the metal takes a new group, beside its waters or in place of one, and the bond breaks afterwards", "lowest_path_found": [{"point": "the reactants' complex", "molecules": "ZrH₉NO₃F₃⁺ + Cl⁻", "free_energy_at_25_C_kJ_per_mol": {"ωB97M-V": -172.6, "PBE0-D3(BJ)": -145.5, "r²SCAN-D4": -163.0, "LC-ωPBE-D3(BJ)": -164.6, "CCSD(T)": -175.3, "ωB97M-V in C-PCM": -198.0}, "energy_without_thermal_terms_by_ωB97M-V_kJ_per_mol": -250.2, "centre": "Zr2", "centre's_charge": 1.89, "centre's_neighbours": [{"atoms": "Zr2–N5", "group": "NH₃, which leaves", "length_ang": 2.341, "bond_order": 0.41, "charge": -0.77, "hydrogen_bonds_accepted": 0}, {"atoms": "Zr2–F1", "group": "F", "length_ang": 1.976, "bond_order": 0.7, "charge": -0.57, "hydrogen_bonds_accepted": 0, "angle_from_the_leaving_atom": 77}, {"atoms": "Zr2–F3", "group": "F", "length_ang": 1.976, "bond_order": 0.69, "charge": -0.57, "hydrogen_bonds_accepted": 0, "angle_from_the_leaving_atom": 77}, {"atoms": "Zr2–F4", "group": "F", "length_ang": 1.975, "bond_order": 0.69, "charge": -0.57, "hydrogen_bonds_accepted": 0, "angle_from_the_leaving_atom": 77}, {"atoms": "Zr2–O7", "group": "OH₂", "length_ang": 2.333, "bond_order": 0.31, "charge": -0.71, "hydrogen_bonds_accepted": 0, "angle_from_the_leaving_atom": 135}, {"atoms": "Zr2–O8", "group": "OH₂", "length_ang": 2.335, "bond_order": 0.31, "charge": -0.71, "hydrogen_bonds_accepted": 0, "angle_from_the_leaving_atom": 135}, {"atoms": "Zr2–O9", "group": "OH₂", "length_ang": 2.336, "bond_order": 0.31, "charge": -0.71, "hydrogen_bonds_accepted": 0, "angle_from_the_leaving_atom": 134}]}, {"point": "saddle 1", "what": "Between the two ends of its descents, Zr2–Cl6 forms.", "unstable_mode_per_cm": "65i", "that_mode_mostly_changes": ["Zr2–Cl6"], "free_energy_at_25_C_kJ_per_mol": {"ωB97M-V": -144.2, "PBE0-D3(BJ)": -110.1, "r²SCAN-D4": -130.5, "LC-ωPBE-D3(BJ)": -132.8, "CCSD(T)": -146.4, "ωB97M-V in C-PCM": -179.4}, "energy_without_thermal_terms_by_ωB97M-V_kJ_per_mol": -219.9, "centre": "Zr2", "centre's_charge": 1.81, "centre's_neighbours": [{"atoms": "Zr2–N5", "group": "NH₃, which leaves", "length_ang": 2.35, "bond_order": 0.41, "charge": -0.76, "hydrogen_bonds_accepted": 0}, {"atoms": "Zr2–F1", "group": "F", "length_ang": 1.976, "bond_order": 0.7, "charge": -0.56, "hydrogen_bonds_accepted": 0, "angle_from_the_leaving_atom": 76}, {"atoms": "Zr2–F3", "group": "F", "length_ang": 1.991, "bond_order": 0.66, "charge": -0.59, "hydrogen_bonds_accepted": 0, "angle_from_the_leaving_atom": 81}, {"atoms": "Zr2–F4", "group": "F", "length_ang": 1.995, "bond_order": 0.65, "charge": -0.59, "hydrogen_bonds_accepted": 0, "angle_from_the_leaving_atom": 78}, {"atoms": "Zr2–Cl6", "group": "Cl", "length_ang": 3.146, "bond_order": 0.22, "charge": -0.74, "hydrogen_bonds_accepted": 2, "angle_from_the_leaving_atom": 142}, {"atoms": "Zr2–O7", "group": "OH₂", "length_ang": 2.302, "bond_order": 0.33, "charge": -0.7, "hydrogen_bonds_accepted": 0, "angle_from_the_leaving_atom": 145}, {"atoms": "Zr2–O8", "group": "OH₂", "length_ang": 2.34, "bond_order": 0.31, "charge": -0.71, "hydrogen_bonds_accepted": 0, "angle_from_the_leaving_atom": 133}, {"atoms": "Zr2–O9", "group": "OH₂", "length_ang": 2.385, "bond_order": 0.27, "charge": -0.7, "hydrogen_bonds_accepted": 0, "angle_from_the_leaving_atom": 76}]}, {"point": "intermediate 1", "what": "an intermediate with the bond whole, and a new group other than water on the metal", "molecules": "ZrH₅NOClF₃ + 2 H₂O", "free_energy_at_25_C_kJ_per_mol": {"ωB97M-V": -166.4, "PBE0-D3(BJ)": -148.6, "r²SCAN-D4": -158.6, "LC-ωPBE-D3(BJ)": -165.6, "CCSD(T)": -177.0, "ωB97M-V in C-PCM": -198.9}, "energy_without_thermal_terms_by_ωB97M-V_kJ_per_mol": -228.4, "centre": "Zr2", "centre's_charge": 1.76, "centre's_neighbours": [{"atoms": "Zr2–N5", "group": "NH₃, which leaves", "length_ang": 2.354, "bond_order": 0.35, "charge": -0.8, "hydrogen_bonds_accepted": 0}, {"atoms": "Zr2–F1", "group": "F", "length_ang": 1.964, "bond_order": 0.74, "charge": -0.55, "hydrogen_bonds_accepted": 0, "angle_from_the_leaving_atom": 84}, {"atoms": "Zr2–F3", "group": "F", "length_ang": 2.005, "bond_order": 0.62, "charge": -0.56, "hydrogen_bonds_accepted": 1, "angle_from_the_leaving_atom": 82}, {"atoms": "Zr2–F4", "group": "F", "length_ang": 1.979, "bond_order": 0.69, "charge": -0.57, "hydrogen_bonds_accepted": 0, "angle_from_the_leaving_atom": 86}, {"atoms": "Zr2–Cl6", "group": "Cl", "length_ang": 2.472, "bond_order": 0.77, "charge": -0.5, "hydrogen_bonds_accepted": 0, "angle_from_the_leaving_atom": 177}, {"atoms": "Zr2–O8", "group": "OH₂", "length_ang": 2.216, "bond_order": 0.4, "charge": -0.72, "hydrogen_bonds_accepted": 0, "angle_from_the_leaving_atom": 84}]}, {"point": "saddle 2", "what": "Between the two ends of its descents, Zr2–N5 breaks and H18 moves from O7 to N5.", "unstable_mode_per_cm": "173i", "that_mode_mostly_changes": ["N5–H18", "Zr2–N5"], "free_energy_at_25_C_kJ_per_mol": {"ωB97M-V": -126.9, "PBE0-D3(BJ)": -101.7, "r²SCAN-D4": -116.3, "LC-ωPBE-D3(BJ)": -120.9, "CCSD(T)": -133.5, "ωB97M-V in C-PCM": -160.9}, "energy_without_thermal_terms_by_ωB97M-V_kJ_per_mol": -194.6, "centre": "Zr2", "centre's_charge": 1.77, "centre's_neighbours": [{"atoms": "Zr2–N5", "group": "NH₃, which leaves", "length_ang": 3.068, "bond_order": 0.1, "charge": -0.85, "hydrogen_bonds_accepted": 1}, {"atoms": "Zr2–F1", "group": "F", "length_ang": 1.98, "bond_order": 0.68, "charge": -0.57, "hydrogen_bonds_accepted": 0, "angle_from_the_leaving_atom": 88}, {"atoms": "Zr2–F3", "group": "F", "length_ang": 1.972, "bond_order": 0.71, "charge": -0.56, "hydrogen_bonds_accepted": 0, "angle_from_the_leaving_atom": 65}, {"atoms": "Zr2–F4", "group": "F", "length_ang": 1.966, "bond_order": 0.73, "charge": -0.55, "hydrogen_bonds_accepted": 0, "angle_from_the_leaving_atom": 153}, {"atoms": "Zr2–Cl6", "group": "Cl", "length_ang": 2.514, "bond_order": 0.67, "charge": -0.57, "hydrogen_bonds_accepted": 0, "angle_from_the_leaving_atom": 79}, {"atoms": "Zr2–O7", "group": "OH₂", "length_ang": 2.26, "bond_order": 0.35, "charge": -0.72, "hydrogen_bonds_accepted": 0, "angle_from_the_leaving_atom": 60}, {"atoms": "Zr2–O8", "group": "OH₂", "length_ang": 2.289, "bond_order": 0.34, "charge": -0.71, "hydrogen_bonds_accepted": 0, "angle_from_the_leaving_atom": 131}], "other_changing_bonds": [{"atoms": "N5–H18", "length_ang": 1.917, "bond_order": 0.07}]}, {"point": "the products' complex", "molecules": "ZrH₃O₂ClF₃⁻ + NH₄⁺ + H₂O", "free_energy_at_25_C_kJ_per_mol": {"ωB97M-V": -181.5, "PBE0-D3(BJ)": -159.4, "r²SCAN-D4": -171.6, "LC-ωPBE-D3(BJ)": -179.8, "CCSD(T)": -188.9, "ωB97M-V in C-PCM": -217.9}, "energy_without_thermal_terms_by_ωB97M-V_kJ_per_mol": -244.8, "centre": "Zr2", "centre's_charge": 1.7, "centre's_neighbours": [{"atoms": "Zr2–N5", "group": "NH₄, which leaves", "length_ang": 4.141, "bond_order": 0, "charge": -0.61, "hydrogen_bonds_accepted": 0}, {"atoms": "Zr2–F1", "group": "F", "length_ang": 2.005, "bond_order": 0.64, "charge": -0.61, "hydrogen_bonds_accepted": 0}, {"atoms": "Zr2–F3", "group": "F", "length_ang": 2.049, "bond_order": 0.54, "charge": -0.6, "hydrogen_bonds_accepted": 1}, {"atoms": "Zr2–F4", "group": "F", "length_ang": 1.999, "bond_order": 0.64, "charge": -0.6, "hydrogen_bonds_accepted": 0}, {"atoms": "Zr2–Cl6", "group": "Cl", "length_ang": 2.564, "bond_order": 0.59, "charge": -0.62, "hydrogen_bonds_accepted": 0}, {"atoms": "Zr2–O7", "group": "OH₂", "length_ang": 2.319, "bond_order": 0.3, "charge": -0.73, "hydrogen_bonds_accepted": 0}, {"atoms": "Zr2–O8", "group": "OH", "length_ang": 1.946, "bond_order": 0.99, "charge": -0.8, "hydrogen_bonds_accepted": 0}]}], "barrier": {"at_25_C_kJ_per_mol": {"ωB97M-V": 45.7, "PBE0-D3(BJ)": 47.0, "r²SCAN-D4": 46.7, "LC-ωPBE-D3(BJ)": 44.7, "CCSD(T)": 43.5, "ωB97M-V in C-PCM": 38.0}, "range_over_the_methods_kJ_per_mol": 9.0, "that_range_as_percent_of_ωB97M-V's_barrier": 20, "by_ωB97M-V_it_runs": "from the reactants' complex to saddle 2", "its_parts_by_ωB97M-V_kJ_per_mol": {"energy_in_a_vacuum": 79.7, "the_continuum": -24.0, "zero_point_energy": -7.1, "thermal_enthalpy": 2.0, "minus_T_times_entropy": -4.9}, "the_same_rise_by_the_structures'_B3LYP-D4_kJ_per_mol": 41.8}, "rates": [{"celsius": 25, "barrier_by_ωB97M-V_kJ_per_mol": 45.7, "log10_of_the_rate_per_second_with_1_mol_per_L_of_etchant_with_its_parts_together": {"ωB97M-V": 4.8, "PBE0-D3(BJ)": 4.6, "r²SCAN-D4": 4.6, "LC-ωPBE-D3(BJ)": 5.0, "CCSD(T)": 5.2, "ωB97M-V in C-PCM": 6.1}}, {"celsius": 80, "barrier_by_ωB97M-V_kJ_per_mol": 45.2, "log10_of_the_rate_per_second_with_1_mol_per_L_of_etchant_with_its_parts_together": {"ωB97M-V": 6.2, "PBE0-D3(BJ)": 5.8, "r²SCAN-D4": 6.0, "LC-ωPBE-D3(BJ)": 6.1, "CCSD(T)": 6.3, "ωB97M-V in C-PCM": 7.1}}], "net_reaction": {"about": "That bond's reaction with the neutral reagent, between separate molecules in the continuum with no explicit water, each at 1 mol/L but for water, which is pure. Against eight measured equilibria, ωB97M-V's net reactions are 28 kJ/mol (109%) too favourable for the four in which HF replaces a borate's OH, and 6 (47%) off on average for the rest.", "smiles": "Cl + [NH2][Zr]([F])([F])[F] >> N + [F][Zr]([F])([F])[Cl]", "free_energy_at_25_C_kJ_per_mol": {"ωB97M-V": -85.5, "PBE0-D3(BJ)": -87.0, "r²SCAN-D4": -90.4, "LC-ωPBE-D3(BJ)": -84.7, "CCSD(T)": -89.5, "ωB97M-V in C-PCM": -81.5}, "energy_without_thermal_terms_by_ωB97M-V_kJ_per_mol": -95.4}, "starts_in_the_search": 10479, "series": ["MF₃–NH₂, in which what changes is the element M", "ZrF₃–NH₂ with each etchant"], "structures_ang": {"the separate cluster": ["N 1.111 -0.563 -0.084", "Zr -0.658 0.401 0.059", "F -1.126 1.073 -1.712", "F -0.545 1.754 1.455", "F -2.010 -0.934 0.532", "H 1.375 -1.161 -0.870", "H 1.853 -0.569 0.619"], "the reactants' complex": ["F 0.863 -1.895 0.633", "Zr -0.329 -0.444 0.021", "F -0.949 -0.598 -1.848", "F -1.703 0.091 1.335", "N -1.754 -2.300 0.074", "Cl 2.282 3.004 -0.110", "O 1.676 0.058 -1.061", "O 0.891 0.761 1.606", "O -0.589 1.783 -0.635", "H -2.708 -2.055 -0.207", "H -1.438 -3.040 -0.560", "H -0.838 1.887 -1.569", "H 2.017 0.978 -0.921", "H -1.816 -2.714 1.009", "H 1.442 1.505 1.254", "H 0.339 1.150 2.305", "H 0.203 2.362 -0.505", "H 2.411 -0.532 -0.821"], "saddle 1": ["F 1.059 2.040 -0.410", "Zr 0.228 0.283 -0.061", "F -0.056 0.639 1.877", "F -0.648 -0.316 -1.750", "N -1.592 1.763 -0.202", "Cl 3.081 0.003 1.236", "O 0.896 -1.854 0.478", "O 1.991 -0.214 -1.517", "O -1.655 -1.031 0.587", "H -1.607 2.235 -1.110", "H -1.524 2.496 0.510", "H -2.114 -0.786 1.407", "H 1.760 -1.755 0.940", "H -2.506 1.318 -0.084", "H 2.794 -0.231 -0.949", "H 1.944 -1.082 -1.951", "H -2.346 -1.181 -0.078", "H 0.297 -2.329 1.078"], "intermediate 1": ["F 2.499 -1.977 1.157", "Zr 1.793 -0.313 0.389", "F 0.198 -0.177 1.597", "F 2.931 -0.326 -1.230", "N 0.363 -1.743 -0.816", "Cl 3.189 1.230 1.725", "O -1.788 1.808 -0.628", "O 0.743 1.298 -0.713", "O -2.443 -0.298 0.957", "H -0.314 -1.223 -1.382", "H 0.875 -2.356 -1.457", "H -0.180 -2.352 -0.197", "H -2.151 1.096 -0.039", "H -1.985 2.643 -0.176", "H 1.080 1.617 -1.565", "H -0.249 1.530 -0.666", "H -3.022 -0.119 1.714", "H -1.536 -0.337 1.328"], "saddle 2": ["F -1.929 -1.034 -1.476", "Zr -0.522 0.340 -1.253", "F 0.268 -0.120 -3.000", "F -1.504 1.794 -2.141", "N 1.545 -1.926 -1.195", "Cl 1.556 1.630 -0.672", "O -0.161 -0.818 0.654", "O -1.592 1.453 0.438", "O -0.280 0.905 2.737", "H 1.112 -2.462 -1.950", "H 2.024 -2.608 -0.600", "H -0.743 0.667 3.556", "H 0.017 -0.354 1.507", "H 2.279 -1.357 -1.623", "H -1.225 1.423 1.358", "H -1.907 2.355 0.271", "H 0.452 1.482 3.008", "H 0.609 -1.369 0.382"], "the products' complex": ["F 3.136 1.154 -0.006", "Zr 1.311 1.275 0.816", "F -0.709 1.197 1.153", "F 1.113 3.150 0.149", "N -2.101 -1.040 0.433", "Cl 1.292 -1.268 1.144", "O 0.598 0.775 -1.333", "O 1.848 1.695 2.639", "O -0.591 -1.568 -1.932", "H 0.192 -0.096 -1.587", "H -3.102 -0.890 0.269", "H -1.634 -1.327 -0.452", "H 1.175 1.035 -2.068", "H 0.004 -2.335 -1.890", "H -1.980 -1.776 1.137", "H 2.129 1.801 3.553", "H -1.024 -1.624 -2.799", "H -1.655 -0.159 0.772"]}, "run_times": ["search by a learned potential (OrbMol-v2) plus a model of solvation, 6 runs (11 to 18 atoms): 124 to 1,048 s each on 16 vCPUs (AMD EPYC, Intel Xeon).", "convergence of saddles, with the descents to their ends, by B3LYP-D4 in C-PCM water, in PySCF, 4 runs (18 atoms): 215 to 522 s each on 8 vCPUs (AMD EPYC, Intel Xeon).", "relaxation of the lowest candidates by B3LYP-D4 in C-PCM water, in PySCF, 3 runs (18 atoms): 224 to 418 s each on 8 vCPUs (AMD EPYC, Intel Xeon).", "vibrations by B3LYP-D4 in C-PCM water, in PySCF, 6 runs (18 atoms): 271 to 547 s each on 16 vCPUs (AMD EPYC, Intel Xeon).", "def2-TZVPD single points in PySCF, in four functionals in SMD water, and in ωB97M-V also in C-PCM and a vacuum, 12 runs (2 to 18 atoms): 9 to 653 s each on 4 vCPUs (AMD EPYC, Intel Xeon).", "search by a learned potential (OrbMol-v2) plus a model of solvation, 4 runs (2 to 7 atoms): 9 to 141 s each on 4 vCPUs (AMD EPYC).", "relaxation of the lowest candidates by B3LYP-D4 in C-PCM water, in PySCF, 5 runs (2 to 11 atoms): 16 to 324 s each on 4 vCPUs (AMD EPYC, Intel Xeon).", "vibrations by B3LYP-D4 in C-PCM water, in PySCF, 5 runs (2 to 11 atoms): 7 to 170 s each on 4 vCPUs (AMD EPYC)."]}